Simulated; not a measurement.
{"step": "cyclo[CH2CH2CHCHCH2CHCHCH]* → cyclo[CH2CHCHCHCH2CHCHCH]* + H*", "face": "Rh(111)", "about": "Part of a network of reactions for the thermal atomic layer deposition of Rh on itself. The slab was cut from the crystal at rev-vdW-DF2's lattice (a = 3.811 Å), and is 6.6 Å thick, with its lowest 50% of atoms held. In rev-vdW-DF2's tests of this slab with Cl, CO and an adatom, a finer k-mesh than the energies' moved an energy of adsorption by up to 0.01 eV (0.6%), a wider cell (where the site was the same) by 0.04 eV (2.1%), and more held layers by 0.06 eV (3.0%), where the percentages are of those energies' mean size. The clean slab has no moment in rev-vdW-DF2, but r²SCAN+rVV10 has a magnetic state that is 3 meV an atom lower, which isn't used.", "method": "Plane-wave PAW DFT in our DFT code. rev-vdW-DF2 made the structures and vibrations, from starts that learned potentials proposed, and r²SCAN+rVV10, optB88-vdW and RPBE are single points on those structures. optB88-vdW is close kin to rev-vdW-DF2, so their agreement shows little, and RPBE has no dispersion, so it binds large fragments too weakly. A star marks what is adsorbed. Each fragment is alone in its cell on a clean face, where a film that grows is crowded and rough. Energies are electronic, with no zero-point energy unless they say so. The slab is Rh64, with its lowest 32 atoms held, in a cell of 1.01 nm² by 25 Å, with a dipole correction. Its k-mesh is 2×2 shifted for structures and 3×3 shifted for energies, which are extrapolated from a Gaussian smearing of 0.2 eV. Each energy had a search for lower electronic states. rev-vdW-DF2's also tested for a magnet, and the other methods have spin only where it found one. Wavenumbers are with the slab held still, so by the reduced mass the stretch of a bond to one of its atoms is too low, by up to about half where that atom is much the lighter. Reactants and products are each at their lowest found, and apart, from runs that aren't among those timed here. Atoms count as bonded within 1.22 times the sum of their covalent radii plus 0.1 Å, and hollows of different stacking aren't told apart.", "search": "The learned potential PET-MAD began 18 scans and 40 guesses with the bonds half made, and refined the lowest, which it also tried at 24 other places. Another learned potential climbed from 32 copies of the lowest tops. DFT tried 2 of the lowest paths, and a lower one may exist. Moves between sites and conformers are taken to be faster than the step. One calculator jumped between all these structures, which is the likely cause of any warning on its trajectory's energy.", "known_errors": ["Against 15 barriers of small molecules on Ru, Rh, Ir and NiAl, derived from measurements (three are those of functionals that match molecular beams, one of them RPBE), the mean absolute error was 0.41 eV (46% of the mean size) in rev-vdW-DF2, 0.50 (55%) in r²SCAN+rVV10, 0.35 (39%) in optB88-vdW and 0.16 (18%) in RPBE. On average rev-vdW-DF2 put the 7 from the gas 0.56 eV (77%) too low, the 5 splittings on the surface 0.29 eV (31%) too low and the 3 recombinations 0.28 eV (22%) too high. In rev-vdW-DF2, 29 differences between them of over 0.2 eV (0.87 on average) were 58% off, and 86% had the right sign. So rev-vdW-DF2 missed our pass mark (0.2 eV and 25%, with differences under 50% off and 85% right in sign). RPBE met it. Trends between faces are barely tested. No measured case had a halogen, a precursor or a large ligand, or was on Mo or a silicide.", "A random 162 steps were searched again on PET-MAD alone, about three times as hard and from another seed. In rev-vdW-DF2 its top was over 0.1 eV lower (about 14% of a typical barrier) in 24, and that much higher in 11. Only 10 of the lower ones were converged saddles that lead to the products, and those were at most 0.5 eV lower.", "As a test of the program alone, VASP made r²SCAN+rVV10 single points on the same structures for 1099 steps of smaller fragments without spin. Its barriers differed from our DFT code's by a mean 0.004 eV (0.6% of their mean size), and by at most 0.03."], "outcome": "The top is a saddle that was converged on DFT's forces, with a negative curvature along its mode. DFT relaxations from its two sides gave the structures before and after it. Those could stop at 0.05 eV/Å, so either may be a shelf and no true minimum.", "top_above_the_reactants_eV": {"rev-vdW-DF2": 0.4, "r²SCAN+rVV10": 0.38, "optB88-vdW": 0.5, "RPBE": 0.55, "range": "0.17 eV, 37% of their mean size (0.12 eV without RPBE)"}, "reaction_energy_eV": {"rev-vdW-DF2": -0.43, "r²SCAN+rVV10": -0.5, "optB88-vdW": -0.34, "RPBE": -0.25, "range": "0.25 eV, 66% of their mean size (0.16 eV without RPBE)", "signs": "agree"}, "rates": {"about": "By transition-state theory, at kT/h over the highest in free energy of the top and the two sides, with no tunnelling, diffusion or count of equivalent paths. Where two fragments meet, a constant is per site, and is to be multiplied by both coverages. The adsorbate's atoms vibrate harmonically on a rigid slab, with imaginary modes and those under 50 cm⁻¹ raised to that, which understates the entropy of what is loosely bound.", "°C": [200, 300, 400], "forward": {"rev-vdW-DF2_zero_point_change_to_the_top_eV": -0.14, "rev-vdW-DF2_prefactor_over_the_top_at_300_°C_per_s": "6.7e+12", "log10_rate_constant_per_s": {"rev-vdW-DF2": [9.9, 10.5, 10.9], "r²SCAN+rVV10": [10.1, 10.6, 11.0], "optB88-vdW": [8.9, 9.6, 10.2], "RPBE": [8.4, 9.2, 9.8], "range": [1.7, 1.4, 1.2], "range_without_RPBE": [1.2, 1.0, 0.8]}}, "backward": {"rev-vdW-DF2_zero_point_change_to_the_top_eV": 0.0, "rev-vdW-DF2_prefactor_over_the_top_at_300_°C_per_s": "1.3e+13", "log10_rate_constant_per_s": {"rev-vdW-DF2": [4.3, 5.9, 7.0], "r²SCAN+rVV10": [3.7, 5.4, 6.6], "optB88-vdW": [4.1, 5.7, 6.9], "RPBE": [4.6, 6.1, 7.2], "range": [0.9, 0.7, 0.6], "range_without_RPBE": [0.6, 0.5, 0.4]}}}, "in_rev-vdW-DF2": {"apart": {"cyclo[CH2CH2CHCHCH2CHCHCH]*": "C to 2 Rh; C to 1 Rh (×4)", "cyclo[CH2CHCHCHCH2CHCHCH]*": "C to 1 Rh (×6)", "H*": "H to 3 Rh"}, "along_the_path": {"before": {"eV_against_the_top_on_the_structures_mesh": -0.4, "parting_C12–H14_Å": 1.13, "bonded": "C to 1 Rh (×5)"}, "top": {"eV_against_the_top_on_the_structures_mesh": 0.0, "parting_C12–H14_Å": 1.48, "bonded": "C to 1 Rh (×6); H to 1 Rh"}, "after": {"eV_against_the_top_on_the_structures_mesh": -0.78, "parting_C12–H14_Å": 2.54, "bonded": "C to 1 Rh (×6); H to 3 Rh"}}, "at_the_top": {"bonds_to_the_slab_Å": {"C1–Rh(s)": [2.29], "C3–Rh(s)": [2.13], "C8–Rh(s)": [2.13], "C10–Rh(s)": [2.21], "C12–Rh(s)": [2.28], "H14–Rh(s)": [1.62], "C18–Rh(s)": [2.13]}, "own_bonds_Å": {"C1–C3": 1.45, "C3–C5": 1.52, "C5–C8": 1.52, "C8–C10": 1.44, "C10–C12": 1.48, "C12–C15": 1.52, "C1–C18": 1.44, "C15–C18": 1.52}, "bader_charge_e": -0.15, "bader_charges_e": {"C1": -0.11, "C3": -0.07, "C5": 0.06, "C8": -0.07, "C10": -0.1, "C12": -0.06, "C15": 0.06, "C18": -0.08}, "work_function_eV": {"clean": 5.43, "with_it": 4.07}, "d_band_centre_of_the_bonded_atoms_when_clean_eV": -1.77, "largest_move_of_a_slab_atom_Å": 0.16, "wavenumbers_cm-1": "878i 89 100 115 170 235 273 310 318 344 371 413 427 516 545 615 661 668 735 782 793 835 852 861 909 949 982 996 1005 1062 1110 1134 1176 1199 1220 1232 1278 1292 1317 1331 1353 1376 1382 1400 1405 1418 1926 2750 2801 2847 2895 2922 2943 2945 2959 2962 2968", "structure_Å": "C1 0.00 0.00 2.04; H2 1.02 0.45 2.06; C3 0.01 -1.44 2.20; H4 1.00 -1.80 2.54; C5 -1.11 -2.19 2.90; H6 -0.76 -3.22 3.03; H7 -1.23 -1.78 3.93; C8 -2.47 -2.30 2.23; H9 -2.90 -3.30 2.38; C10 -3.50 -1.32 2.05; H11 -4.52 -1.77 2.09; C12 -3.54 0.13 2.37; H13 -4.43 0.30 3.00; H14 -4.11 1.24 1.57; C15 -2.33 0.80 3.01; H16 -2.65 1.82 3.29; H17 -2.12 0.27 3.96; C18 -1.05 0.97 2.21; H19 -0.64 1.98 2.33; Rh(s) -1.12 0.56 0.13; Rh(s) 0.20 -1.85 0.11; Rh(s) -2.51 -1.87 0.15; Rh(s) -3.83 0.53 0.14"}}, "run_times": ["a search for a fragment's poses with the learned potential PET-MAD (83 atoms): 619 s on 16 vCPUs (AMD EPYC).", "a search for a step's saddles with the learned potential PET-MAD (83 atoms): 444 s on 16 vCPUs (AMD EPYC).", "rev-vdW-DF2 search for a saddle and its ends in our DFT code, with the learned potential PET-MAD choosing the steps (83 atoms): 447 s on 16 vCPUs (AMD EPYC).", "rev-vdW-DF2 relaxation of a slab in our DFT code (64 atoms): 27 s on 16 vCPUs (AMD EPYC).", "rev-vdW-DF2 single point on a slab in our DFT code, with a search for lower electronic states, 3 runs (64 to 83 atoms): 18 to 268 s each on 16 vCPUs (AMD EPYC).", "r²SCAN+rVV10 single point on a slab in our DFT code, with a search for lower electronic states, 2 runs (64 to 83 atoms): 101 to 209 s each on 16 vCPUs (AMD EPYC).", "optB88-vdW single point on a slab in our DFT code, with a search for lower electronic states, 2 runs (64 to 83 atoms): 40 to 64 s each on 16 vCPUs (AMD EPYC).", "RPBE single point on a slab in our DFT code, with a search for lower electronic states, 2 runs (64 to 83 atoms): 29 to 58 s each on 16 vCPUs (AMD EPYC).", "searches for saddles and their ends with a learned potential, and not DFT (83 atoms): 23 s on one shared H100.", "rev-vdW-DF2 force constants of an adsorbate by finite differences in our DFT code, 4 runs (83 atoms): 360 to 561 s each on 16 vCPUs (AMD EPYC)."]}